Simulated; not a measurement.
{"formula": "MoO3", "space_group": "Cmcm", "property": "a calculation that gave no result", "of": {"calculation": "band gap's change with temperature"}, "method": {"name": "the non-adiabatic theory of Allen, Heine and Cardona, with r²SCAN's electrons and harmonic phonons from displaced atoms in a supercell", "program": "VASP 6.6.1, and our DFT code for the ground state and the response to a field"}, "caution": "Some of these results are doubtful; see the notes after them.", "structure": {"cell": {"a": 3.744, "b": 14.083, "c": 3.725}, "sites": [["Mo", "4c", 0, 0.1058, 0.25], ["O", "4c", 0, 0.2239, 0.25], ["O", "4c", 0, 0.5847, 0.25], ["O", "4c", 0, 0.931, 0.25]], "relaxed_in": "r²SCAN+rVV10", "starting_structure": "a calculated one from the Materials Project"}, "ground_state": {"method": "r²SCAN+rVV10", "program": "our DFT code", "energy_above_hull_meV_per_atom": 47, "magnetic_order": "none"}, "notes_on_the_results": {"notes": ["In r²SCAN it has an imaginary phonon, of 34i meV, away from Γ, so there are no harmonic vibrations to average over. That phonon's wave vector is (0, 1, 0), in the reciprocal axes of the cell that is given.", "The vibrations are calculated without rVV10, in the cell that was relaxed with it, so this may come from the calculation and not from the crystal.", "The gap is narrower than any on which the supercell's one wave vector has been tested, so that may screen the vibrations wrongly.", "The remaining notes are on the crystal's structure and ground state.", "The crystal lies 47 meV per atom above another structure of this formula, in space group P2_1/c.", "In r²SCAN+rVV10, a gap as narrow as this crystal's is often half the real one, or less."]}, "run_times": {"this_calculation": ["Our DFT code, r²SCAN single point (8 atoms, 280 k-points): 9 s on 4 vCPUs (AMD EPYC).", "Our DFT code, r²SCAN DFPT permittivity and Born charges with their ground state (8 atoms, 280 k-points, 1,620-point k-mesh for the density and further k-points of its own for the field's response): 44 s on 16 vCPUs (AMD EPYC).", "The learned potential PET-OMAD, relaxation, and quasi-harmonic phonons in supercells (8-atom unit cell): 39 s on 4 vCPUs (AMD EPYC).", "The learned potential PET-MAD, relaxation, and quasi-harmonic phonons in supercells (8-atom unit cell): 64 s on 4 vCPUs (Intel Xeon)."]}}